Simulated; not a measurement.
{"formula": "AgZnTe2", "space_group": "I-42d", "property": "band gap", "method": {"name": "HSE06, without phonons or spin–orbit coupling", "program": "dft", "known_error": "In our tests HSE06 closed several narrow gaps, of up to 0.3 eV, and an optical one of 0.75 eV. A zero can also be false where the real crystal has a lower symmetry."}, "notes": ["The calculation keeps the crystal's symmetry, so it could miss a gap that needs orbitals or charges to order, or atoms to pair."], "structure": {"cell": {"a": 6.254, "c": 11.937}, "sites": [["Ag", "4a", 0, 0, 0], ["Zn", "4b", 0, 0, 0.5], ["Te", "8d", 0.2646, 0.25, 0.125]], "relaxed_in": "r²SCAN+rVV10", "starting_structure": "a calculated one from the Alexandria database"}, "values": {"band_gap_eV": 0.0, "band_gap_with_spin_orbit_eV": null}, "ground_state": {"method": "r²SCAN+rVV10", "program": "dft", "energy_above_hull_meV_per_atom": 112, "band_gap_eV": 0.0, "band_gap_with_spin_orbit_eV": 0.0, "magnetic_order": "none"}, "notes_on_the_results": {"notes": ["HSE06 with spin–orbit coupling wasn't run, since so plain a metal would have no gap with it either."]}, "run_times": {"this_property": ["HSE06 single point with band energies (8 atoms, 75 k-points, bands at 6 k-points): 33 s on 16 vCPUs (Intel Xeon).", "HSE06 single point (8 atoms, 75 k-points): 40 s on 16 vCPUs (Intel Xeon).", "Together these used 19 vCPU-minutes."]}}